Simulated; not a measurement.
{"formula": "Sc2CoNi", "space_group": "P4/mmm", "property": "magnetic ground state among collinear orders", "method": {"name": "r²SCAN", "program": "dft", "known_error": "On metals of V to Ni other than oxides and halides in our tests, it told rightly whether a magnet has a net moment or is an antiferromagnet in 82 of 96, made strong magnets' net moments 14% too large on average, and gave moments to 13 of 22 that have no magnetic order. Its competing phases and elements may have used any of our builds. Put on one zero, their energies agreed within 0.13 meV per atom in nine of ten, but about one magnetic run in fifty ended in another state."}, "notes": ["The moments are spins alone, and a site's is that within a sphere whose radius is about 0.4 of its atom's shortest bond.", "The polarisation is averaged over about 0.1 eV.", "Moments that are too large can reverse the polarisation's sign, as they do in iron.", "r²SCAN puts the magnetic metals Cr, Fe and Co too low in energy beside many of their compounds, so one that has been made can seem unstable, most of all where that element is among its competing phases.", "In our tests r²SCAN made most magnetic metals' net moments too large, a few by over half. A weak moment can be several times too large, and even a large one may not be real."], "caution": "Some of these results are doubtful; see the notes after them.", "structure": {"cell": {"a": 4.439, "c": 3.179}, "sites": [["Sc", "2e", 0, 0.5, 0.5], ["Co", "1a", 0, 0, 0], ["Ni", "1c", 0.5, 0.5, 0]], "relaxed_in": "r²SCAN", "starting_structure": "a calculated one from the Alexandria database"}, "values": {"magnetic_order": "ferromagnetic", "kind_of_order_is_decided_in_this_method": true, "net_moment_μB_per_formula_unit": 0.77, "magnetisation_T": 0.14, "site_moments_μB": {"Sc": -0.2, "Co": 1.32, "Ni": 0.37}, "spin_polarisation_at_fermi_level_percent": 42, "list_of_orders": [{"order": "parallel spins", "energy_meV_per_magnetic_atom": 0}, {"order": "spins opposed in none of the Co–Co pairs at 3.18 Å and all at 4.44 Å", "energy_meV_per_magnetic_atom": 12.9}, {"order": "spins opposed in none of the Co–Co pairs at 3.18 Å and 1/4 at 4.44 Å", "energy_meV_per_magnetic_atom": 60}, {"order": "spins opposed in half of the Co–Co pairs at 3.18 Å and none at 4.44 Å", "energy_meV_per_magnetic_atom": 72}, {"order": "spins opposed in all of the Co–Co pairs at 3.18 Å and none at 4.44 Å", "energy_meV_per_magnetic_atom": 86}]}, "ground_state": {"method": "r²SCAN", "program": "dft", "energy_above_hull_meV_per_atom": 6}, "notes_on_the_results": {"notes": ["By their coarse meshes of k-points, the list's energies can be several meV off.", "The crystal lies 6 meV per atom above another structure of this formula, one from Alexandria in space group P4/mmm too but with its atoms arranged differently.", "This is the lowest state found from 12 collinear starts. The list's distances and energies, per Co, are from rougher runs with fewer k-points, on the structure relaxed from parallel spins. With the two compared states relaxed and with the full k-points, the best other state lies 14.2 meV per Co higher. The list leaves out further states, from +89 up."]}}